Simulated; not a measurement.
{"formula": "Ag2GaBSe4", "space_group": "I-4", "property": "relaxed structure and formation energy", "method": {"name": "r²SCAN", "program": "dft", "known_error": "On compounds other than oxides and halides in our tests, it missed measured formation enthalpies by 0.06 eV per atom and volumes by 1.6% on average. Its competing phases and elements may have used one too. Put on one zero, their energies agreed within 0.13 meV per atom in nine of ten, but about one magnetic run in fifty ended in another state."}, "notes": ["A learned potential took the relaxation's first steps, and DFT finished it. No distortion of lower symmetry was looked for, except any that an order of spins or orbitals brings, so the crystal may be unstable against one.", "The hull is built from a list of measured and predicted phases of these elements, in the same method. Most of those were relaxed by a learned potential and then loosely by DFT, which in a few left the potential's cell as it was.", "In our tests the cohesive energies of 22 transition metals missed by 0.4 eV per atom on average, and a compound carries its elements' errors in proportion.", "A label such as Ag1 counts that element's sites, in the structure's order.", "Our list of phases has no other structure of this formula, so none was compared.", "r²SCAN puts Cu's and Ag's filled d levels too high, so such a compound's gap is typically 0.6 to 1.1 eV too narrow, and can close."], "values": {"formation_energy_eV_per_atom": -0.334, "energy_above_hull_meV_per_atom": 29, "cohesive_energy_eV_per_atom": 3.44, "band_gap_eV": 1.33, "gap_is_direct": false, "least_direct_gap_eV": 1.37, "density_g_per_cm3": 5.78, "volume_Å3_per_atom": 21.97, "magnetic_order": "none", "dimensions_of_bonding": 3, "is_polar": false, "nearest_neighbours_Å": {"B–Se": 2.08, "Ga–Se": 2.43, "Ag–Se": 2.62}, "neighbours": {"Ag1": "4 Se at 2.62 Å [AgSe₄ tetrahedron, angles 106 to 116°]", "Ag2": "4 Se at 2.70 Å [AgSe₄, with angles of 101 and 129°]", "Ga": "4 Se at 2.43 Å [GaSe₄ tetrahedron]", "B": "4 Se at 2.08 Å", "Se": "1 B at 2.08 Å, 1 Ga at 2.43 Å and 2 Ag at 2.62 and 2.70 Å"}, "shortest_distances_of_other_pairs_Å": {"Ag–Ag": 3.89, "Ag–Ga": 3.89}, "lowest_mixture_of_other_formulas": [{"formula": "AgGaSe2", "space_group": "I-42d", "share_of_atoms": 0.438, "formation_energy_eV_per_atom": -0.542, "structure_is_from": "the Materials Project"}, {"formula": "Ag9GaSe6", "space_group": "P2_13", "share_of_atoms": 0.25, "formation_energy_eV_per_atom": -0.242, "structure_is_from": "the Materials Project"}, {"formula": "BSe2", "space_group": "P2_1/c", "share_of_atoms": 0.188, "formation_energy_eV_per_atom": -0.194, "structure_is_from": "the Materials Project"}, {"formula": "BSe", "space_group": "C2/m", "share_of_atoms": 0.125, "formation_energy_eV_per_atom": -0.238, "structure_is_from": "our own calculations"}], "energy_above_that_mixture_meV_per_atom": 29}, "structure": {"cell": {"a": 5.883, "c": 10.154}, "sites": [["Ag", "2a", 0, 0, 0], ["Ag", "2c", 0, 0.5, 0.25], ["Ga", "2b", 0, 0, 0.5], ["B", "2d", 0, 0.5, 0.75], ["Se", "8g", 0.1935, 0.2786, 0.6366]], "relaxed_in": "r²SCAN", "before_relaxation": {"source": "a calculated one from the Alexandria database", "space_group": "I-4", "cell": {"a": 5.91, "c": 10.367}, "sites": [["Ag", "2a", 0, 0, 0], ["Ag", "2c", 0, 0.5, 0.25], ["Ga", "2b", 0, 0, 0.5], ["B", "2d", 0, 0.5, 0.75], ["Se", "8g", 0.1948, 0.2802, 0.6375]]}}, "notes_on_the_results": {"notes": ["Through its 4 Se, each Ag shares corners with 4 Ag (Ag–Se–Ag 94°), 4 Ga and 4 B. Through its 4 Se, Ga shares corners with 8 Ag and 4 B. Through its 4 Se, B shares corners with 8 Ag and 4 Ga.", "The formation energy is relative to fcc Ag, α-Ga, α-rhombohedral B and trigonal Se.", "No moments survive from a start with parallel spins.", "The band gap is indirect, from a point near k = (0.56, 0.01, 0) to Γ. The least direct gap lies at Γ. Here k is in the reciprocal axes of the conventional cell."]}, "run_times": {"relaxation_and_ground_state": ["The learned potential PET-MAD, first guess at the structure, which DFT may not use (8 atoms): 12 s on 4 vCPUs (AMD EPYC).", "r²SCAN single point, 2 runs (8 atoms): 9 s (4×4×4 k-mesh, spin-polarised) and 15 s (245 k-points) on 4 vCPUs (AMD EPYC).", "r²SCAN relaxation (8 atoms, 4×4×4 k-mesh, 4 steps): 11 s on 4 vCPUs (AMD EPYC).", "r²SCAN single point with band energies, 2 runs (8 atoms, 4×4×4 k-mesh): 8 s (bands at 13 k-points) and 15 s (bands at 63 k-points) on 4 vCPUs (AMD EPYC).", "Together these used 4.7 vCPU-minutes."]}}